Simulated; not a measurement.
{"formula": "Y2WO6", "space_group": "P2_12_12_1", "property": "Bader charges", "method": {"name": "r²SCAN, with Bader's analysis of the density", "program": "our DFT code", "known_error": "In our tests on over 100 crystals, our DFT code's and VASP's mean charges of an element differed by 0.01 e in the median, and by about 0.3 e at most, in perchlorates, where our DFT code's match a calculation with all the electrons."}, "notes": ["Sites are numbered by element in the order of the structure's list, and are given only where an element's atoms differ by 0.05 e or more.", "A Bader charge is not an oxidation state: in a salt it's usually smaller, and in an alloy it also counts how the atoms share the space.", "Our own script averages the atoms' charges, and gives any maximum of the density on a bond between two like atoms of a non-metal or metalloid to those atoms.", "The values leave out spin–orbit coupling.", "The remaining notes are on the crystal's structure and ground state.", "A real form can lie above another if it is made at high pressure or temperature. DFT can also misrank two forms, as r²SCAN puts rutile above anatase, and hcp Co above bcc.", "In a wide-gap oxide of Ti, V, Nb, Ta, Mo or W, the gap in r²SCAN is typically 0 to 15% below the measured edge of absorption, by our tests."], "caution": "The crystal's structure or ground state is in some doubt; see the notes after the results.", "values": {"mean_charges_e": {"Y": 2.29, "W": 3.13, "O": -1.28}, "charges_of_unlike_sites_e": {"Y1": 2.3, "Y2": 2.33, "Y3": 2.26, "Y4": 2.27, "O1": -1.24, "O2": -1.24, "O3": -1.28, "O4": -1.35, "O5": -1.38, "O6": -1.33, "O7": -1.25, "O8": -1.27, "O9": -1.17, "O10": -1.28, "O11": -1.35, "O12": -1.26}, "mean_basin_volumes_Å3": {"Y": 12.4, "W": 8.8, "O": 13.9}}, "structure": {"cell": {"a": 5.231, "b": 8.58, "c": 20.807}, "sites": [["Y", "4a", 0.0082, 0.2478, 0.3006], ["Y", "4a", 0.0427, 0.0859, 0.0652], ["Y", "4a", -0.0399, 0.2448, 0.568], ["Y", "4a", 0.0887, 0.1042, 0.8346], ["W", "4a", 0.0142, 0.4773, 0.811], ["W", "4a", 0.0675, 0.4813, 0.0569], ["O", "4a", 0.1023, 0.817, 0.4014], ["O", "4a", 0.1226, 0.8267, 0.633], ["O", "4a", 0.1791, 0.6218, 0.753], ["O", "4a", 0.2861, 0.6207, 0.0025], ["O", "4a", 0.1785, 0.1091, 0.3804], ["O", "4a", 0.2722, 0.5545, 0.8711], ["O", "4a", 0.2262, 0.3181, 0.7784], ["O", "4a", 0.2544, 0.9717, 0.7503], ["O", "4a", 0.2405, 0.3249, 0.016], ["O", "4a", 0.1851, 0.0457, 0.502], ["O", "4a", 0.208, 0.1263, 0.6407], ["O", "4a", 0.2928, 0.5482, 0.1212]], "relaxed_in": "r²SCAN", "starting_structure": "a calculated one from the Alexandria database"}, "ground_state": {"method": "r²SCAN", "program": "our DFT code", "energy_above_hull_meV_per_atom": 25, "magnetic_order": "none"}, "notes_on_the_results": {"notes": ["The remaining notes are on the crystal's structure and ground state.", "The crystal's relaxation moved far from the starting structure.", "The crystal lies 25 meV per atom above another structure of this formula, one from the Materials Project in space group P2/c."]}, "run_times": {"this_property": ["Our DFT code, r²SCAN single point with Bader charges (72 atoms, 48 k-points): 1.8 min on 16 vCPUs (Intel Xeon)."]}}